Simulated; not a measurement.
{"formula": "Y2ScZnO", "space_group": "P4/mmm", "property": "Bader charges", "method": {"name": "r²SCAN, with Bader's analysis of the density", "program": "our DFT code", "known_error": "In our tests on over 100 crystals, our DFT code's and VASP's mean charges of an element differed by 0.01 e in the median, and by about 0.3 e at most, in perchlorates, where our DFT code's match a calculation with all the electrons."}, "notes": ["A Bader charge is not an oxidation state: in a salt it's usually smaller, and in an alloy it also counts how the atoms share the space.", "Our own script averages the atoms' charges, and gives any maximum of the density on a bond between two like atoms of a non-metal or metalloid to those atoms.", "Electrons between the atoms, as in an electride, count as an atom's unless the density has a maximum there."], "structure": {"cell": {"a": 4.707, "c": 4.386}, "sites": [["Y", "2e", 0, 0.5, 0.5], ["Sc", "1a", 0, 0, 0], ["Zn", "1c", 0.5, 0.5, 0], ["O", "1b", 0, 0, 0.5]], "relaxed_in": "r²SCAN", "starting_structure": "a calculated one from the Alexandria database"}, "values": {"mean_charges_e": {"Y": 1.36, "Sc": 1.19, "Zn": -2.3, "O": -1.61}, "mean_basin_volumes_Å3": {"Y": 17.6, "Sc": 14.6, "Zn": 35.0, "O": 12.4}}, "ground_state": {"method": "r²SCAN", "program": "our DFT code", "energy_above_hull_meV_per_atom": 56, "magnetic_order": "none"}, "run_times": {"this_property": ["Our DFT code, r²SCAN single point with Bader charges (5 atoms, 896 k-points): 13 s on 4 vCPUs (AMD EPYC)."]}}